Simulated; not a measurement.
{"material": "amorphous Ga₆₈In₂₅Zn₇ oxide", "nominal_atomic_percent": {"Ga": 27.59, "In": 10.14, "O": 59.43, "Zn": 2.84}, "how_its_cells_were_made": "The learned potential PET-MAD-S 1.6 cooled 6 melts of about 101 atoms (starting temperature 3000 to 3500 K) at 66 to 76 K/ps, with its pressure corrected to DFT's, to 45% of their starting temperature, and then to 300 K in a few ps. VASP, in r²SCAN+rVV10 without spin, then relaxed each glass's atoms and volume at 0 K. Springs kept the hot anions from pairing. So fast a quench leaves more disorder than a real glass has, and the composition may really crystallise or unmix.", "cells": 6, "density": {"method": "The volume that VASP's r²SCAN+rVV10 gave after the learned potential's quench.", "known_error": "It was 4% from the measured density (root mean square) in 45 oxide glasses and dense films.", "g_per_cm3": 5.63}, "thermal_conductivity": {"method": "Calculated by the harmonic theory of Allen and Feldman, in r²SCAN+rVV10 without spin, by our plane-wave PAW DFT code. That relaxed each cell's atoms again at its volume, to 0.003 eV/Å, and found its force constants by perturbation theory, at 500 eV and Γ. They were interpolated to 4×4×4 wavevectors, with the long-ranged forces of the Born charges. A mode's diffusivity sums its couplings to the others by the heat flux, and we gave that sum's delta function a Gaussian's standard deviation of 1 to 1.1 meV, which is four spacings of the lower half of the modes. The modes have Bose–Einstein statistics, and the structure is frozen at every temperature. Anharmonicity, the long free paths of sound waves, any electrons' heat and a film's interfaces are left out.", "known_error": "It usually reads low, and it failed its check on films. For about 55 bulk oxide glasses at room temperature, it gave a median 0.8 of the measured value, and 0.65 to 1.1 for eight in ten. About a quarter of those were measured as diffusivities, which we multiplied by our own heat capacities. For 19 oxide and nitride films the median was 0.8 too, but that range was 0.5 to 1.6, and it predicted the changes between one laboratory's films no better than assuming none. In–Zn and In–Ga–Zn oxides read 0.45 to 0.75, and no oxide of Hf or Zr could be checked. Other temperatures are nearly unchecked, and the cold values can be much lower still, as Si₃N₄'s was at 100 K.", "numerical_tests": "In tests on three to fourteen oxide cells each, other k-points, a higher cutoff or HSE06 moved the value at 300 K by under 2%. Twice the atoms moved Al₂O₃'s by 2%, and SiO₂'s by −1 ± 8%. VASP's force constants, with our own sum, agreed within 3% in two cells.", "at_300_k_w_per_m_k": 0.799, "its_standard_error_over_the_cells": 0.02, "by_cell_at_300_k_w_per_m_k": {"1": 0.826, "2": 0.779, "3": 0.725, "4": 0.822, "5": 0.809, "6": 0.833}, "thermal_diffusivity_at_300_k_mm2_per_s": 0.318, "by_temperature_w_per_m_k": {"100 K": 0.455, "150 K": 0.596, "200 K": 0.689, "250 K": 0.754, "300 K": 0.799, "400 K": 0.855, "500 K": 0.886, "600 K": 0.905}}, "minimum_thermal_conductivity": {"method": "Cahill and Pohl's formula, for comparison, with the speeds of sound from Voigt's averages of VASP's r²SCAN+rVV10 elastic constants. For those a learned potential proposed how the ions follow a strain.", "known_error": "For about 75 oxides and nitrides, the value at 300 K was a median 1.0 times the measured one, and 0.7 to 1.6 for eight in ten. Such cells' Young's moduli average about a fifth under the measured ones, so the speeds are probably a tenth low.", "longitudinal_and_transverse_speeds_km_per_s": [5.12, 2.68], "at_300_k_w_per_m_k": 0.96, "at_high_temperature_w_per_m_k": 1.1}, "thermodynamics": {"method": "Our harmonic sums over the same r²SCAN+rVV10 modes of our DFT code, at constant volume.", "known_error": "They weren't checked against measurements. They leave out anharmonicity, expansion, the glass transition and the configurational entropy.", "heat_capacity_j_per_g_k": {"100 K": 0.194, "150 K": 0.284, "200 K": 0.354, "250 K": 0.407, "300 K": 0.447, "400 K": 0.498, "500 K": 0.527, "600 K": 0.544}, "vibrational_entropy_at_300_k_j_per_k_and_mole_of_atoms": 20.4, "zero_point_energy_mev_per_atom": 67.8}, "vibrations": {"method": "Our sums over the same harmonic r²SCAN+rVV10 modes and Allen–Feldman diffusivities of our DFT code, with the cells pooled. A participation ratio is 1 where all atoms share a mode's energy equally.", "known_error": "They weren't checked against measurements. In four cells of various glasses, VASP's wavenumbers agreed within about 5 cm⁻¹ (root mean square). So small a cell describes the lowest band poorly, and overstates a localised mode's participation ratio.", "columns": ["per cent of the modes", "their mean diffusivity in mm²/s", "per cent of the conductivity at 300 K", "their mean participation ratio at Γ", "per cent of the infrared intensity at Γ, by the Born charges of every cell"], "by_wavenumber_per_cm": {"0 to 50": [1.6, 0.906, 5.9, 0.19, 0.2], "50 to 100": [7.8, 0.499, 15.9, 0.29, 1.1], "100 to 150": [10.9, 0.435, 19.1, 0.35, 1.9], "150 to 200": [10.0, 0.396, 15.6, 0.4, 3.5], "200 to 250": [9.3, 0.332, 11.7, 0.41, 5.5], "250 to 300": [8.2, 0.276, 8.2, 0.41, 6.2], "300 to 350": [7.0, 0.226, 5.4, 0.37, 5.9], "350 to 400": [5.1, 0.163, 2.7, 0.26, 6.0], "400 to 450": [3.9, 0.147, 1.7, 0.17, 8.5], "450 to 500": [4.7, 0.189, 2.4, 0.2, 15.0], "500 to 550": [5.5, 0.206, 2.8, 0.22, 13.8], "550 to 600": [6.0, 0.199, 2.7, 0.22, 11.2], "600 to 650": [5.7, 0.198, 2.3, 0.22, 8.1], "650 to 700": [5.5, 0.179, 1.8, 0.19, 6.5], "700 to 750": [4.5, 0.144, 1.1, 0.14, 3.6], "750 to 800": [3.0, 0.083, 0.4, 0.08, 2.0], "800 to 850": [1.1, 0.023, 0.0, 0.03, 0.8], "850 to 900": [0.2, 0.004, 0.0, 0.02, 0.2]}}, "dielectric_response": {"method": "Perturbation theory in r²SCAN+rVV10 by our DFT code, on a shifted 2×2×2 mesh, with the ions' part from the harmonic modes at Γ. One soft mode can dominate that part in a cell, so these are medians over every cell.", "known_error": "These weren't themselves checked against measurements. In 356 oxide cells both constants were a median 2% above those of a method in VASP, whose static constant erred by about 25% against measured oxides. That one was 1.6 to 1.8 times too high for five of nine films with much La or Zr, and only 0.4 to 0.6 of the four highest measured constants, those of Nb₂O₅, SrTa₂O₆, LaLuO₃ and a bismuth borate.", "electronic_dielectric_constant": 3.79, "static_dielectric_constant": 12.8, "mean_born_charges_e": {"Ga": 2.94, "In": 3.22, "O": -2.01, "Zn": 2.16}}, "run_times": ["r²SCAN+rVV10 relaxation, perturbation theory with a field and Allen–Feldman sums in our DFT code, 6 runs (99 to 101 atoms): 575 to 654 s each on 16 vCPUs (AMD EPYC)."]}